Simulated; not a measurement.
{"property": "energy of a planar fault", "host": "InSb", "host_structure": "zinc-blende", "fault": "coherent twin boundary on (1 1 1)", "condition": "−3% of normal strain", "series": ["The coherent twin boundary on (1 1 1) in zinc-blende InSb, by normal strain"], "definition": "The energy is the excess over the perfect crystal, for each unit of the fault's area. The twin is a rotated one, which keeps the crystal's polarity. The strain lies along the normal, with the plane's lattice held. Every functional's energy is at r²SCAN's constant normal stress, and counts the work done against that, which is most of the strain's effect, so their agreement on it says little.", "method": "r²SCAN, with plane waves and PAW, in a periodic cell of 40 atoms with no vacuum, and two boundaries in its 73 Å. The stacking defines the structure, so none was searched for. The atoms and the cell relaxed along the normal, keeping the threefold symmetry. The plane waves faded out smoothly about a cutoff of 360 eV, with Gaussian smearing of 0.01 eV, and energies are taken to zero width. It was relaxed on 6×6×1 k-points, and its energy is on 10×10×1. The DFT code's search for lower electronic states ran on each final structure, and included magnetic ones. HSE06, PBEsol and LDA repeated it as single points on r²SCAN's structures, at 300, 300 and 300 eV. The structures were scaled by 0.995 for PBEsol and 0.984 for LDA, which brings the pure host to that functional's own volume. HSE06 took the coarser mesh, and its energies add r²SCAN's change from that to the finer one. TASK gave band edges alone. There is no spin–orbit coupling, and no vibration or temperature. Neighbours are listed out to 3.46 Å, or to 1.22 times the nearest one's distance if that is more.", "known_errors": "Against measured intrinsic, I2 and single Shockley faults in 20 semiconductors, the median error was 10% (6 mJ/m²) in r²SCAN, 11% in HSE06, 18% in PBEsol and 29% in LDA. r²SCAN missed by a factor of 1.7 to 4.6 in ZnO, where it was low, and in GaN, InN, BeO, ZnS and ZnSe, where it was high. Other stackings' energies weren't checked. Cells half as long again moved 14 faults' energies by 1.2 mJ/m² (0.5%) on average, and at most by 9 (2.5%). The effect of strain or of carriers hasn't been checked against measurements.", "fault_energy_mJ_per_m2": {"r2SCAN": 21.5, "HSE06": 19.5, "PBEsol": 21.0, "LDA": 22.4}, "agreement": "The methods agree on the sign. They span 2.9, or 14% of their mean size.", "band_edges": {"about": "These are one-electron levels of the repeated cell, with no exciton. Each shift is from the perfect crystal's edge, aligned by the atoms' potentials midway between faults, and a narrowing over the gap means that the bands overlap. r²SCAN looked for the edges at the crystal's valleys and along lines of the plane's zone, and the other functionals took its best k-points, which are in the cell's first two reciprocal vectors. A share is a level's within 4 Å of a fault's middle, where 20% of the atoms lie. A level that the fault binds weakly or repels depends on the faults' spacing, and on the field that their steps of potential leave between them. A shift away from the gap comes from the repetition, and a lone fault has none. Against 12 measured falls of an exciton's energy at stacking faults, HSE06's narrowing had a median error of 23% (0.03 eV). It was within 15% for six of seven faults in 4H-SiC and 78% too large for the (4,1) fault, and 31 to 52% too small in GaN, ZnO and GaAs. Other boundaries' levels weren't checked. Cells half as long again moved five narrowings by 0.02 eV (14%) on average, and more than doubled 3C-SiC's, which is polar.", "HSE06": {"perfect_gap_eV": 0.322, "narrowing_eV": -0.008, "last_filled_level": {"shift_eV": -0.002, "share_near_a_fault": 0.19, "k_in_the_plane": [0.0, 0.0]}, "first_empty_level": {"shift_eV": 0.006, "share_near_a_fault": 0.18, "k_in_the_plane": [0.0, 0.0]}}, "r2SCAN": {"perfect_gap_eV": 0.166, "narrowing_eV": 0.035, "last_filled_level": {"shift_eV": 0.034, "share_near_a_fault": 0.19, "k_in_the_plane": [0.025, 0.0]}, "first_empty_level": {"shift_eV": -0.001, "share_near_a_fault": 0.19, "k_in_the_plane": [0.0, 0.0]}}, "TASK": {"perfect_gap_eV": 0.461, "narrowing_eV": -0.006, "last_filled_level": {"shift_eV": -0.001, "share_near_a_fault": 0.19, "k_in_the_plane": [0.025, 0.0]}, "first_empty_level": {"shift_eV": 0.006, "share_near_a_fault": 0.18, "k_in_the_plane": [0.0, 0.0]}}, "agreement_on_the_narrowing": "A method is within 0.01 of zero, so the sign is unsure. They span 0.043, or 263% of their mean size."}, "rise_in_an_electron's_potential_energy_across_the_fault_towards_the_cation_face_eV": {"r2SCAN": 0.002, "HSE06": 0.003, "PBEsol": 0.002, "LDA": 0.0}, "at_the_fault_r2SCAN": {"energy_for_each_cell_of_the_plane_meV": 25.0, "area_of_that_cell_ang2": 18.61, "on_the_coarser_mesh_mJ_per_m2": 21.4, "expansion_along_the_normal_ang": 0.016, "layers_by_cubic_or_hexagonal_stacking": "ccccchccccccccchcccc", "nearest_inequivalent_atoms": [{"element": "In", "height_ang": -5.08, "stacking": "cubic", "neighbours_ang": "1 Sb at 2.793, 3 Sb at 2.816", "bader_charge_e": 0.54}, {"element": "Sb", "height_ang": -2.29, "stacking": "cubic", "neighbours_ang": "1 In at 2.793, 3 In at 2.819", "bader_charge_e": -0.54}, {"element": "In", "height_ang": -1.4, "stacking": "hexagonal", "neighbours_ang": "1 Sb at 2.807, 3 Sb at 2.819", "bader_charge_e": 0.54}, {"element": "Sb", "height_ang": 1.4, "stacking": "hexagonal", "neighbours_ang": "1 In at 2.807, 3 In at 2.817", "bader_charge_e": -0.54}, {"element": "In", "height_ang": 2.28, "stacking": "cubic", "neighbours_ang": "1 Sb at 2.792, 3 Sb at 2.817", "bader_charge_e": 0.54}, {"element": "Sb", "height_ang": 5.08, "stacking": "cubic", "neighbours_ang": "1 In at 2.792, 3 In at 2.816", "bader_charge_e": -0.53}]}, "perfect_crystal_r2SCAN": {"space_group": "F-43m (216)", "unstrained_cell_to_which_the_indices_refer": {"a_ang": 6.555, "b_ang": 6.555, "c_ang": 6.555, "alpha": 90.0, "beta": 90.0, "gamma": 90.0}, "bulk_modulus_at_fixed_shape_and_sites_GPa": 43, "unstrained_gap_eV": 0.03, "stress_xx_yy_zz_GPa_tension_positive": [-0.8, -0.8, -2.6], "atoms": [{"element": "Sb", "neighbours_ang": "1 In at 2.794, 3 In at 2.816", "bader_charge_e": -0.54}, {"element": "In", "neighbours_ang": "1 Sb at 2.794, 3 Sb at 2.816", "bader_charge_e": 0.54}]}, "structure_r2SCAN": {"space_group": "P6_3mc (186)", "cell_ang": [[4.635, 0.0, 0.0], [2.318, 4.014, 0.0], [0.0, 0.0, 73.455]], "atoms_ang": ["In 0.000 0.000 -0.016", "Sb 0.000 0.000 2.779", "In 4.635 2.676 3.655", "Sb 4.635 2.676 6.449", "In 2.318 1.338 7.325", "Sb 2.318 1.338 10.119", "In 0.000 0.000 10.996", "Sb 0.000 0.000 13.790", "In 4.635 2.676 14.666", "Sb 4.635 2.676 17.459", "In 2.318 1.338 18.344", "Sb 2.318 1.338 21.151", "In 4.635 2.676 22.032", "Sb 4.635 2.676 24.825", "In 0.000 0.000 25.701", "Sb 0.000 0.000 28.495", "In 2.318 1.338 29.371", "Sb 2.318 1.338 32.165", "In 4.635 2.676 33.042", "Sb 4.635 2.676 35.836", "In 0.000 0.000 36.712", "Sb 0.000 0.000 39.506", "In 2.318 1.338 40.382", "Sb 2.318 1.338 43.177", "In 4.635 2.676 44.053", "Sb 4.635 2.676 46.847", "In 0.000 0.000 47.723", "Sb 0.000 0.000 50.518", "In 2.318 1.338 51.394", "Sb 2.318 1.338 54.186", "In 4.635 2.676 55.072", "Sb 4.635 2.676 57.879", "In 2.318 1.338 58.760", "Sb 2.318 1.338 61.552", "In 0.000 0.000 62.428", "Sb 0.000 0.000 65.223", "In 4.635 2.676 66.099", "Sb 4.635 2.676 68.893", "In 2.318 1.338 69.769", "Sb 2.318 1.338 72.564"]}, "run_times": ["r²SCAN relaxation of the perfect crystal, in the DFT code (2 atoms): 9 s on 8 vCPUs (AMD EPYC).", "r²SCAN relaxation of a fault, with single points of it and of the perfect crystal, in the DFT code (40 atoms): 1,621 s on 16 vCPUs (Intel Xeon).", "HSE06 single points on r²SCAN's structures, in the DFT code (40 atoms): 1,167 s on 16 vCPUs (Intel Xeon 6975P-C).", "PBEsol search for the perfect crystal's volume, in the DFT code (2 atoms): 16 s on 8 vCPUs (Intel Xeon).", "PBEsol single points on r²SCAN's structures, in the DFT code (40 atoms): 245 s on 16 vCPUs (Intel Xeon).", "LDA search for the perfect crystal's volume, in the DFT code (2 atoms): 14 s on 8 vCPUs (Intel Xeon).", "LDA single points on r²SCAN's structures, in the DFT code (40 atoms): 172 s on 16 vCPUs (Intel Xeon).", "TASK single points on r²SCAN's structures, in the DFT code (40 atoms): 495 s on 16 vCPUs (AMD EPYC 9R45)."]}